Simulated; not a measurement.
{"formula": "Ca2GaAlO5", "space_group": "Ima2", "property": "a calculation that gave no result", "of": {"calculation": "a search for hops corrected by DFT", "settings": {"ion": "Ca", "by": "interstitial", "directions": 1}}, "method": {"name": "a search for hops corrected by DFT, for the crystal as relaxed in r²SCAN", "program": "UPET 0.3.1, and the DFT code"}, "notes": ["The remaining notes are on the crystal's structure and ground state.", "The gap in r²SCAN is typically 20 to 30% too narrow, by our tests."], "structure": {"cell": {"a": 14.725, "b": 5.388, "c": 5.236}, "sites": [["Ca", "8c", 0.1056, 0.0222, 0], ["Ga", "4b", 0.25, 0.5685, 0.0443], ["Al", "4a", 0, 0, 0.4926], ["O", "4b", 0.25, 0.6117, 0.4026], ["O", "8c", 0.0095, 0.7475, 0.2435], ["O", "8c", 0.1375, 0.0549, 0.4733]], "relaxed_in": "r²SCAN", "starting_structure": "a calculated one from the Open Quantum Materials Database"}, "ground_state": {"method": "r²SCAN", "program": "dft", "energy_above_hull_meV_per_atom": 0, "magnetic_order": "none"}, "notes_on_the_results": {"notes": ["No barrier is given for interstitial Ca, since DFT didn't settle the interstitial in 10 steps from the learned potential's structure. The search ran in the learned potential PET-MAD, in a supercell of 72 atoms that repeats every 7.5 Å, with the crystal's lattice held. The interstitial is made by adding Ca²⁺, against a uniform background charge. As the potential relaxes it in this supercell, without DFT, the interstitial can rest in several forms. The lowest turned up only along one of the paths, and is at (0.25, 0.25, 0.24), with 6 O at 2.26 to 2.40 Å, 2 Ga at 2.68 Å and 4 Ca at 2.97 Å (1 atom of O has moved 1.3 Å). Form A, which is 1.84 eV higher, is at (0.25, 0.20, 0.20), with 6 O at 2.24 to 2.44 Å and 2 Ga at 2.47 to 2.59 Å. In r²SCAN, form A is the lowest, and the form that turned up along a path is 1.10 eV higher. As DFT relaxed the form that turned up along a path, an atom moved 1.0 Å, so its energy may be another form's. Energies are counted from the interstitial's lowest form, and the potential's values, in the same supercell, are in brackets. Those values, all of the potential's other figures below and the lengths of the hops come from structures that the potential relaxed and DFT didn't. The potential's figures are counted from its own lowest form, which it puts 1.84 eV below the one that is lowest in r²SCAN. The hop calculated in r²SCAN is one of 2.67 Å in the bc plane, with its saddle at 1.77 eV (3.48). DFT's steps broke off before they had settled the form that is 1.10 eV higher, so that energy is only the last step's, and is no result. The potential's own energies, on structures that it relaxed and DFT didn't, give 3.48 eV in this supercell. Taken as they stand, DFT's give a path along c at 1.77 eV. That figure comes from a run that broke down, so it is no result. The potential's own figures are also in doubt, since the interstitial's forms shift against each other by 2.67 eV between supercells of 72 and 288 atoms. Within one search, any second potential only recalculates the energies, with no atom moved, and its figures aren't given here."]}, "run_times": {"this_calculation": ["The learned potential PET-MAD, relaxations and nudged elastic bands for an interstitial's hops, then single points of the smaller cell in PET-OMat (73 atoms, at least 4 paths, minima and saddles relaxed again with 289 atoms): 2.1 h on 16 vCPUs (Intel Xeon).", "The learned potential PET-MAD, finite-difference Hessian to precondition DFT's steps, 3 runs (73 atoms): 72 to 76 s each on 4 vCPUs (AMD EPYC), summing to 3.7 min.", "r²SCAN single point, 18 runs (73 atoms, 1 k-point, charged cell): 17 to 35 s each on 4 vCPUs (Intel Xeon), summing to 8.0 min.", "Together these used 35 vCPU-hours."]}}